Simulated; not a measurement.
{"material": "amorphous Ta₂Ti₂O₉ on GaSb", "family": "amorphous insulators on silicon, germanium and other cubic channels", "design": {"channel": "GaSb", "host": "Ta", "guest": "Ti", "share": 0.5, "nitrogen": 0}, "what": "one periodic stack of amorphous Ta₂Ti₂O₉ and GaSb(001), with two interfaces", "formula": "Ga48Ta24Ti24O120Sb40", "method": "A stack is periodic, with two abrupt interfaces on GaSb(001), and has no native oxide, interlayer, hydrogen or fixed charge. Both of the channel's faces end in Ga. The insulator has just enough extra anions to take the electrons of the faces' cut bonds. The insulator was melted and quenched between the faces by the learned potential PET-MAD, with every mass set to 25 u, under restraints that keep the channel whole, its back bonds free of anions, the anions apart and the film unpolarised. Then r²SCAN relaxed it for up to about eight steps at one k-point, with the channel's inner planes held, and lined up the two sides by the potentials at their atoms. The insulator's edges are medians over 6 cells of the glass alone, which PET-MAD quenched and r²SCAN relaxed. They are from PBE0 with 1/ε∞ of exact exchange, in one snapshot of PET-MAD's zero-point and 300 K vibrations. The channel's edges are HSE06's at r²SCAN's lattice, with the valence edge raised as spin–orbit coupling raises r²SCAN's. The code is our DFT code, but for the channel's lattice and spin–orbit shift and the glass's ε∞, which are VASP's.", "check_against_measurements": {"summary": "This method failed its check, against internal photoemission from one group on 12 channels and photoemission from seven groups on silicon. Between channels, a change in the insulator's conduction edge over the channel's valence edge was 0.68 eV off (root mean square), where 0.5 was allowed and predicting no change gives 0.70. A change of insulator was 0.69 eV off for electrons, against 0.64, and 0.87 for holes, against 0.92. Without silica, both were about twice as far off as predicting no change. Against internal photoemission, the conduction edges of insulators other than silica lay 0.5 eV too low on silicon, on average, and 0.5 eV too high on germanium. Barriers for holes were 0.7 eV too high on average, and Al₂O₃'s and HfO₂'s on silicon 0.9 to 2.3 eV too high. Nine of the alloy channels weren't compared, SiGe among them. The channel's gap, which the barrier for electrons subtracts, is unchecked, as are the density, the permittivity and the bonds.", "properties": {}}, "caveats": ["The potential feels no long-range field, and it sets where the ions near the interface end up, and so the interface's dipole. Melting eight pairs again in r²SCAN moved their mean barriers by up to 0.7 eV, and the standard errors leave that out.", "A stack has a gap if r²SCAN gives it over 0.3 eV at its one k-point. The others are averaged in, and the mean is unsound if they are the majority.", "By our own rule, a cell is partly crystallised if its cations' strongest Bragg peak is over half a perfect crystal's. Glassy ones have 0.15 to 0.4 of it, and some lie between.", "The hybrid's gaps of these glasses can miss those of real films by about 2 eV either way. Silica's is 9.9 eV against a measured 8.9 (Afanas'ev and Stesmans, 2000)."], "this_stack": {"electron_barrier_ev": 0.954, "hole_barrier_ev": 3.681, "r2scan_gap_at_one_k_point_ev": 0.89}, "mean_of_all_stacks": {"electron_barrier_ev": 1.053, "hole_barrier_ev": 3.582, "percent_with_a_gap": 100.0}, "partly_crystallised": false, "strongest_bragg_peak_of_the_cations": 0.221, "mean_atom_of_the_channel_faces": {"bonds_to_insulator_anions": 2.125, "bonds_to_insulator_cations": 0.188, "bonds_along_the_face": 0.0, "share_with_under_four_bonds": 0.0}, "largest_force_left_ev_angstrom": 0.438, "quench_ps": 13.8, "structure_from_learned_potential": {"lattice_angstrom": [[12.272, 0.0, 0.0], [0.0, 12.272, 0.0], [0.0, 0.0, 33.695]], "sites_fractional": [["Ga", 0.0225, 0.0408, 0.4586], ["Ga", 0.2161, 0.2431, 0.4582], ["Ga", 0.9921, 0.5011, 0.4617], ["Ga", 0.2617, 0.764, 0.4442], ["Ga", 0.4749, 0.9827, 0.4483], ["Ga", 0.7223, 0.2102, 0.4601], ["Ga", 0.4562, 0.4595, 0.4468], ["Ga", 0.741, 0.7252, 0.4609], ["Sb", 0.1074, 0.3737, 0.4111], ["Sb", 0.3626, 0.1327, 0.4101], ["Sb", 0.1158, 0.887, 0.4095], ["Sb", 0.3717, 0.6185, 0.4055], ["Sb", 0.6244, 0.3631, 0.4122], ["Sb", 0.87, 0.1233, 0.411], ["Sb", 0.629, 0.8676, 0.4129], ["Sb", 0.8808, 0.6305, 0.4119], ["Ga", 0.9927, 0.2473, 0.3643], ["Ga", 0.2492, 0.0006, 0.3643], ["Ga", 0.9999, 0.753, 0.3646], ["Ga", 0.2403, 0.4921, 0.3644], ["Ga", 0.4979, 0.248, 0.3648], ["Ga", 0.7486, 0.9954, 0.3657], ["Ga", 0.5029, 0.7511, 0.3646], ["Ga", 0.7513, 0.4998, 0.3674], ["Sb", 0.125, 0.125, 0.3187], ["Sb", 0.375, 0.375, 0.3187], ["Sb", 0.125, 0.625, 0.3187], ["Sb", 0.375, 0.875, 0.3187], ["Sb", 0.625, 0.125, 0.3187], ["Sb", 0.875, 0.375, 0.3187], ["Sb", 0.625, 0.625, 0.3187], ["Sb", 0.875, 0.875, 0.3187], ["Ga", 0.0, 0.0, 0.2732], ["Ga", 0.25, 0.25, 0.2732], ["Ga", 0.0, 0.5, 0.2732], ["Ga", 0.25, 0.75, 0.2732], ["Ga", 0.5, 0.0, 0.2732], ["Ga", 0.75, 0.25, 0.2732], ["Ga", 0.5, 0.5, 0.2732], ["Ga", 0.75, 0.75, 0.2732], ["Sb", 0.125, 0.375, 0.2276], ["Sb", 0.375, 0.125, 0.2276], ["Sb", 0.125, 0.875, 0.2276], ["Sb", 0.375, 0.625, 0.2276], ["Sb", 0.625, 0.375, 0.2276], ["Sb", 0.875, 0.125, 0.2276], ["Sb", 0.625, 0.875, 0.2276], ["Sb", 0.875, 0.625, 0.2276], ["Ga", 0.0, 0.25, 0.1821], ["Ga", 0.25, 0.0, 0.1821], ["Ga", 0.0, 0.75, 0.1821], ["Ga", 0.25, 0.5, 0.1821], ["Ga", 0.5, 0.25, 0.1821], ["Ga", 0.75, 0.0, 0.1821], ["Ga", 0.5, 0.75, 0.1821], ["Ga", 0.75, 0.5, 0.1821], ["Sb", 0.125, 0.125, 0.1366], ["Sb", 0.375, 0.375, 0.1366], ["Sb", 0.125, 0.625, 0.1366], ["Sb", 0.375, 0.875, 0.1366], ["Sb", 0.625, 0.125, 0.1366], ["Sb", 0.875, 0.375, 0.1366], ["Sb", 0.625, 0.625, 0.1366], ["Sb", 0.875, 0.875, 0.1366], ["Ga", 0.9973, 0.0022, 0.0918], ["Ga", 0.2524, 0.2475, 0.0895], ["Ga", 0.9918, 0.5101, 0.088], ["Ga", 0.2582, 0.7421, 0.0941], ["Ga", 0.4998, 0.9978, 0.0916], ["Ga", 0.7539, 0.2511, 0.0893], ["Ga", 0.5085, 0.4914, 0.0896], ["Ga", 0.7573, 0.7457, 0.0885], ["Sb", 0.1187, 0.3691, 0.0462], ["Sb", 0.378, 0.1182, 0.0431], ["Sb", 0.133, 0.8733, 0.0548], ["Sb", 0.3857, 0.6262, 0.0481], ["Sb", 0.6357, 0.3701, 0.0392], ["Sb", 0.8733, 0.1215, 0.0424], ["Sb", 0.6434, 0.894, 0.0502], ["Sb", 0.8734, 0.6271, 0.0372], ["Ga", 0.0189, 0.2247, 0.9979], ["Ga", 0.2766, 0.9532, 0.006], ["Ga", 0.0203, 0.7651, 0.0027], ["Ga", 0.2693, 0.4811, 0.0097], ["Ga", 0.5366, 0.1983, 0.9981], ["Ga", 0.7506, 0.0309, 0.9851], ["Ga", 0.502, 0.7802, 0.0112], ["Ga", 0.6898, 0.5133, 0.9784], ["O", 0.9404, 0.9355, 0.7043], ["O", 0.0838, 0.4938, 0.5061], ["O", 0.708, 0.7104, 0.8142], ["O", 0.9567, 0.8324, 0.5669], ["O", 0.8596, 0.8481, 0.8396], ["O", 0.0872, 0.2543, 0.7879], ["Ta", 0.4346, 0.3957, 0.9495], ["O", 0.7753, 0.7328, 0.9013], ["O", 0.3153, 0.7227, 0.6241], ["Ti", 0.6322, 0.729, 0.587], ["Ti", 0.1982, 0.7251, 0.6566], ["Ta", 0.1855, 0.1291, 0.5436], ["O", 0.1856, 0.4035, 0.7197], ["O", 0.4695, 0.8349, 0.6754], ["O", 0.1176, 0.4775, 0.7963], ["O", 0.1261, 0.7251, 0.8915], ["O", 0.2742, 0.505, 0.9537], ["Ta", 0.7978, 0.883, 0.687], ["Ti", 0.8418, 0.4226, 0.8412], ["O", 0.539, 0.0992, 0.5812], ["Ta", 0.9458, 0.9666, 0.8449], ["Ta", 0.7845, 0.1738, 0.8953], ["O", 0.7518, 0.4227, 0.7378], ["Ta", 0.9367, 0.4241, 0.9252], ["O", 0.7846, 0.994, 0.5635], ["O", 0.576, 0.9875, 0.7169], ["O", 0.9634, 0.0507, 0.7968], ["O", 0.8123, 0.4716, 0.9497], ["Ta", 0.4255, 0.8323, 0.6171], ["O", 0.3795, 0.379, 0.001], ["O", 0.2048, 0.8594, 0.676], ["Ti", 0.1388, 0.6784, 0.7535], ["O", 0.0153, 0.8818, 0.9672], ["Ta", 0.3579, 0.1026, 0.7805], ["O", 0.1576, 0.2404, 0.5915], ["O", 0.0893, 0.1082, 0.9733], ["Ti", 0.7721, 0.0841, 0.6049], ["O", 0.7475, 0.9866, 0.6525], ["O", 0.6962, 0.6635, 0.9744], ["O", 0.2089, 0.9852, 0.5167], ["O", 0.5075, 0.1056, 0.7812], ["Ta", 0.0929, 0.9462, 0.7026], ["O", 0.3102, 0.4549, 0.6501], ["O", 0.3129, 0.0942, 0.5705], ["Ti", 0.8199, 0.6931, 0.8514], ["O", 0.8183, 0.1152, 0.9434], ["O", 0.0041, 0.6238, 0.7468], ["O", 0.7746, 0.7153, 0.5933], ["O", 0.0504, 0.2443, 0.6682], ["O", 0.7569, 0.8939, 0.7475], ["O", 0.9895, 0.9901, 0.8979], ["O", 0.19, 0.6232, 0.6994], ["O", 0.78, 0.8037, 0.5049], ["O", 0.3777, 0.9716, 0.6325], ["Ti", 0.3195, 0.4609, 0.857], ["O", 0.4714, 0.1209, 0.6651], ["O", 0.2441, 0.7608, 0.4992], ["O", 0.2507, 0.2538, 0.5134], ["O", 0.3867, 0.8604, 0.9898], ["O", 0.2905, 0.2298, 0.7598], ["O", 0.3404, 0.3704, 0.4628], ["O", 0.8363, 0.0837, 0.8563], ["Ta", 0.0692, 0.387, 0.6796], ["O", 0.609, 0.5455, 0.6939], ["O", 0.9048, 0.125, 0.6204], ["O", 0.4809, 0.4738, 0.5025], ["O", 0.3154, 0.7048, 0.928], ["Ti", 0.8629, 0.9018, 0.5305], ["O", 0.8986, 0.4644, 0.7914], ["O", 0.3727, 0.8693, 0.4574], ["O", 0.2316, 0.9193, 0.9523], ["O", 0.954, 0.6479, 0.8382], ["O", 0.3001, 0.8724, 0.8756], ["O", 0.1136, 0.0656, 0.7358], ["Ta", 0.691, 0.7892, 0.9426], ["O", 0.9425, 0.9705, 0.4958], ["Ti", 0.076, 0.5541, 0.8372], ["Ta", 0.8782, 0.5316, 0.7433], ["O", 0.4883, 0.806, 0.882], ["O", 0.6439, 0.9325, 0.913], ["O", 0.7593, 0.3098, 0.8145], ["Ta", 0.5459, 0.6894, 0.6854], ["O", 0.1608, 0.6868, 0.8106], ["O", 0.589, 0.8841, 0.7964], ["O", 0.6769, 0.7756, 0.6951], ["O", 0.4126, 0.5651, 0.8387], ["O", 0.9872, 0.3067, 0.9529], ["O", 0.7732, 0.537, 0.8567], ["Ti", 0.62, 0.0122, 0.7657], ["O", 0.7307, 0.2136, 0.5838], ["O", 0.543, 0.6807, 0.629], ["O", 0.1112, 0.1425, 0.4827], ["O", 0.6356, 0.1643, 0.8914], ["O", 0.5662, 0.86, 0.5929], ["Ta", 0.7544, 0.2622, 0.763], ["O", 0.3255, 0.1603, 0.8357], ["O", 0.9562, 0.597, 0.578], ["O", 0.9416, 0.4608, 0.6968], ["Ta", 0.3199, 0.8863, 0.5139], ["O", 0.3682, 0.8461, 0.5637], ["O", 0.0653, 0.0722, 0.5712], ["Ti", 0.4701, 0.876, 0.8362], ["Ti", 0.0111, 0.1497, 0.7631], ["O", 0.1339, 0.6846, 0.9785], ["O", 0.0947, 0.0296, 0.6544], ["O", 0.5414, 0.7057, 0.7489], ["Ta", 0.5839, 0.4369, 0.7334], ["O", 0.3647, 0.2608, 0.6167], ["Ta", 0.3235, 0.0398, 0.8697], ["Ti", 0.5289, 0.1162, 0.5266], ["O", 0.1928, 0.529, 0.8746], ["O", 0.3076, 0.5831, 0.7605], ["O", 0.6297, 0.1169, 0.4877], ["O", 0.5504, 0.5122, 0.7789], ["O", 0.9804, 0.4454, 0.8669], ["Ta", 0.9315, 0.7269, 0.6043], ["O", 0.405, 0.6294, 0.6924], ["O", 0.6875, 0.4391, 0.5462], ["O", 0.7281, 0.1131, 0.7701], ["Ti", 0.2572, 0.3572, 0.6069], ["O", 0.6613, 0.6021, 0.4732], ["Ta", 0.1769, 0.618, 0.9329], ["Ti", 0.9679, 0.4884, 0.5397], ["O", 0.3309, 0.9703, 0.8134], ["Ti", 0.782, 0.3218, 0.5498], ["Ti", 0.5601, 0.0455, 0.9146], ["O", 0.8705, 0.7824, 0.656], ["Ta", 0.0944, 0.9893, 0.9401], ["O", 0.0699, 0.7202, 0.6316], ["O", 0.3996, 0.7641, 0.8054], ["O", 0.1165, 0.4313, 0.6318], ["O", 0.6079, 0.0808, 0.9712], ["O", 0.4474, 0.0015, 0.5049], ["O", 0.7809, 0.6497, 0.7448], ["Ti", 0.2001, 0.3435, 0.7766], ["O", 0.2962, 0.3749, 0.8158], ["O", 0.4894, 0.2555, 0.9494], ["Ti", 0.4439, 0.9946, 0.6895], ["O", 0.0411, 0.5314, 0.9354], ["O", 0.557, 0.4826, 0.9517], ["O", 0.3794, 0.386, 0.8965], ["O", 0.8356, 0.3204, 0.8893], ["O", 0.7944, 0.2692, 0.5014], ["Ti", 0.18, 0.7955, 0.8496], ["Ta", 0.6822, 0.7644, 0.7643], ["O", 0.9197, 0.3627, 0.5636], ["Ti", 0.4192, 0.1224, 0.6126], ["O", 0.0874, 0.8983, 0.8357], ["O", 0.193, 0.0607, 0.8962], ["O", 0.4914, 0.0145, 0.8592], ["O", 0.3512, 0.0204, 0.7308], ["O", 0.8964, 0.2321, 0.7424], ["Ta", 0.3155, 0.5062, 0.7003], ["Ta", 0.4308, 0.625, 0.788], ["O", 0.8754, 0.5025, 0.4989], ["O", 0.4337, 0.419, 0.7189], ["O", 0.5308, 0.7813, 0.9535], ["O", 0.7735, 0.8844, 0.9723], ["Ta", 0.3875, 0.8357, 0.9294], ["O", 0.5765, 0.6574, 0.5462], ["O", 0.3051, 0.4171, 0.562], ["Ti", 0.0513, 0.1382, 0.6212], ["O", 0.4698, 0.2496, 0.5233], ["Ti", 0.6119, 0.538, 0.5172], ["Ti", 0.3704, 0.3569, 0.5175], ["O", 0.1161, 0.8159, 0.7411], ["O", 0.4088, 0.0075, 0.923], ["O", 0.6096, 0.2838, 0.7407]]}, "structure_after_r2scan": {"lattice_angstrom": [[12.272, 0.0, 0.0], [0.0, 12.272, 0.0], [0.0, 0.0, 33.695]], "sites_fractional": [["Ga", 0.017, 0.031, 0.4585], ["Ga", 0.206, 0.2333, 0.4578], ["Ga", 0.9945, 0.5003, 0.4609], ["Ga", 0.2587, 0.7587, 0.4432], ["Ga", 0.4708, 0.9792, 0.446], ["Ga", 0.7253, 0.2106, 0.4612], ["Ga", 0.4593, 0.4628, 0.4464], ["Ga", 0.7348, 0.7295, 0.4668], ["Sb", 0.1044, 0.3699, 0.4113], ["Sb", 0.3594, 0.1319, 0.4106], ["Sb", 0.1161, 0.8849, 0.4094], ["Sb", 0.3713, 0.6171, 0.4046], ["Sb", 0.6258, 0.3629, 0.4137], ["Sb", 0.8695, 0.123, 0.4114], ["Sb", 0.6292, 0.8662, 0.4145], ["Sb", 0.8792, 0.6366, 0.4156], ["Ga", 0.9909, 0.2453, 0.3635], ["Ga", 0.2486, 0.9998, 0.3637], ["Ga", 0.9978, 0.7519, 0.3647], ["Ga", 0.2388, 0.4894, 0.3642], ["Ga", 0.4981, 0.2485, 0.3652], ["Ga", 0.7486, 0.9941, 0.3658], ["Ga", 0.5036, 0.751, 0.3644], ["Ga", 0.7527, 0.5018, 0.3685], ["Sb", 0.125, 0.125, 0.3187], ["Sb", 0.375, 0.375, 0.3187], ["Sb", 0.125, 0.625, 0.3187], ["Sb", 0.375, 0.875, 0.3187], ["Sb", 0.625, 0.125, 0.3187], ["Sb", 0.875, 0.375, 0.3187], ["Sb", 0.625, 0.625, 0.3187], ["Sb", 0.875, 0.875, 0.3187], ["Ga", 0.0, 0.0, 0.2732], ["Ga", 0.25, 0.25, 0.2732], ["Ga", 0.0, 0.5, 0.2732], ["Ga", 0.25, 0.75, 0.2732], ["Ga", 0.5, 0.0, 0.2732], ["Ga", 0.75, 0.25, 0.2732], ["Ga", 0.5, 0.5, 0.2732], ["Ga", 0.75, 0.75, 0.2732], ["Sb", 0.125, 0.375, 0.2276], ["Sb", 0.375, 0.125, 0.2276], ["Sb", 0.125, 0.875, 0.2276], ["Sb", 0.375, 0.625, 0.2276], ["Sb", 0.625, 0.375, 0.2276], ["Sb", 0.875, 0.125, 0.2276], ["Sb", 0.625, 0.875, 0.2276], ["Sb", 0.875, 0.625, 0.2276], ["Ga", 0.0, 0.25, 0.1821], ["Ga", 0.25, 0.0, 0.1821], ["Ga", 0.0, 0.75, 0.1821], ["Ga", 0.25, 0.5, 0.1821], ["Ga", 0.5, 0.25, 0.1821], ["Ga", 0.75, 0.0, 0.1821], ["Ga", 0.5, 0.75, 0.1821], ["Ga", 0.75, 0.5, 0.1821], ["Sb", 0.125, 0.125, 0.1366], ["Sb", 0.375, 0.375, 0.1366], ["Sb", 0.125, 0.625, 0.1366], ["Sb", 0.375, 0.875, 0.1366], ["Sb", 0.625, 0.125, 0.1366], ["Sb", 0.875, 0.375, 0.1366], ["Sb", 0.625, 0.625, 0.1366], ["Sb", 0.875, 0.875, 0.1366], ["Ga", 0.9957, 0.0037, 0.0916], ["Ga", 0.2485, 0.2521, 0.0904], ["Ga", 0.9909, 0.5091, 0.0869], ["Ga", 0.2543, 0.7459, 0.0939], ["Ga", 0.498, 0.0011, 0.0921], ["Ga", 0.7541, 0.2518, 0.0891], ["Ga", 0.5082, 0.4931, 0.0895], ["Ga", 0.7562, 0.7469, 0.0891], ["Sb", 0.1213, 0.3724, 0.0437], ["Sb", 0.3721, 0.1231, 0.0448], ["Sb", 0.1281, 0.8743, 0.0526], ["Sb", 0.3846, 0.6312, 0.0479], ["Sb", 0.6399, 0.3779, 0.0398], ["Sb", 0.8742, 0.1224, 0.0412], ["Sb", 0.6439, 0.8969, 0.0504], ["Sb", 0.8703, 0.6305, 0.035], ["Ga", 0.0213, 0.2244, 0.9972], ["Ga", 0.2692, 0.9645, 0.0058], ["Ga", 0.0226, 0.7653, 0.9989], ["Ga", 0.277, 0.4825, 0.0089], ["Ga", 0.5301, 0.2139, 0.004], ["Ga", 0.7467, 0.0291, 0.9861], ["Ga", 0.4951, 0.791, 0.0137], ["Ga", 0.705, 0.5265, 0.9781], ["O", 0.9861, 0.942, 0.7015], ["O", 0.0889, 0.4909, 0.5052], ["O", 0.707, 0.7097, 0.8098], ["O", 0.9669, 0.8236, 0.5626], ["O", 0.8569, 0.8516, 0.8342], ["O", 0.0774, 0.2748, 0.7856], ["Ta", 0.4442, 0.3977, 0.9483], ["O", 0.7574, 0.7479, 0.8916], ["O", 0.338, 0.7222, 0.6213], ["Ti", 0.6586, 0.748, 0.5741], ["Ti", 0.2159, 0.7266, 0.651], ["Ta", 0.1879, 0.1245, 0.5425], ["O", 0.2015, 0.423, 0.7199], ["O", 0.4855, 0.8393, 0.6718], ["O", 0.1305, 0.4916, 0.797], ["O", 0.1359, 0.7147, 0.8875], ["O", 0.2892, 0.5074, 0.9521], ["Ta", 0.8383, 0.8855, 0.6874], ["Ti", 0.8527, 0.4258, 0.8382], ["O", 0.5432, 0.1095, 0.5782], ["Ta", 0.9381, 0.9727, 0.8446], ["Ta", 0.7776, 0.1794, 0.894], ["O", 0.7687, 0.4287, 0.7369], ["Ta", 0.9449, 0.4236, 0.9232], ["O", 0.8126, 0.9991, 0.5687], ["O", 0.5673, 0.9818, 0.7204], ["O", 0.9696, 0.0699, 0.8011], ["O", 0.8233, 0.4779, 0.9474], ["Ta", 0.4482, 0.8312, 0.6115], ["O", 0.3891, 0.383, 0.0001], ["O", 0.2203, 0.8598, 0.6708], ["Ti", 0.1624, 0.6843, 0.7523], ["O", 0.0227, 0.8783, 0.9613], ["Ta", 0.3105, 0.0963, 0.7735], ["O", 0.1677, 0.246, 0.5922], ["O", 0.0906, 0.1076, 0.9711], ["Ti", 0.8009, 0.0903, 0.6102], ["O", 0.7775, 0.9931, 0.6567], ["O", 0.6924, 0.6715, 0.9632], ["O", 0.2099, 0.9805, 0.5182], ["O", 0.463, 0.1083, 0.7719], ["Ta", 0.138, 0.9583, 0.704], ["O", 0.3249, 0.4584, 0.6488], ["O", 0.3197, 0.099, 0.5687], ["Ti", 0.82, 0.6987, 0.8468], ["O", 0.8045, 0.1237, 0.9428], ["O", 0.0251, 0.6307, 0.7451], ["O", 0.7863, 0.7253, 0.5973], ["O", 0.0729, 0.2578, 0.6718], ["O", 0.8065, 0.8872, 0.7447], ["O", 0.9801, 0.0033, 0.8973], ["O", 0.2103, 0.6316, 0.6954], ["O", 0.7529, 0.7976, 0.5181], ["O", 0.3946, 0.969, 0.6279], ["Ti", 0.3333, 0.463, 0.8536], ["O", 0.4752, 0.1183, 0.6644], ["O", 0.2431, 0.7572, 0.4985], ["O", 0.2449, 0.2535, 0.5122], ["O", 0.3861, 0.8796, 0.9905], ["O", 0.2697, 0.2356, 0.7556], ["O", 0.3392, 0.3766, 0.4611], ["O", 0.8171, 0.0788, 0.8562], ["Ta", 0.0888, 0.4025, 0.6787], ["O", 0.6317, 0.5551, 0.6886], ["O", 0.9303, 0.1362, 0.6273], ["O", 0.4807, 0.4719, 0.5029], ["O", 0.3199, 0.7167, 0.9301], ["Ti", 0.862, 0.898, 0.5333], ["O", 0.916, 0.4719, 0.7897], ["O", 0.3706, 0.8645, 0.4559], ["O", 0.238, 0.9306, 0.95], ["O", 0.9617, 0.6554, 0.838], ["O", 0.3082, 0.8655, 0.8737], ["O", 0.1367, 0.0705, 0.7457], ["Ta", 0.6725, 0.7998, 0.9349], ["O", 0.9292, 0.9532, 0.4928], ["Ti", 0.0848, 0.5654, 0.8392], ["Ta", 0.8972, 0.5401, 0.7419], ["O", 0.5173, 0.8079, 0.8889], ["O", 0.6294, 0.9658, 0.9139], ["O", 0.7706, 0.3146, 0.81], ["Ta", 0.5708, 0.703, 0.6797], ["O", 0.1763, 0.696, 0.8089], ["O", 0.6259, 0.8954, 0.794], ["O", 0.7019, 0.7866, 0.6938], ["O", 0.4265, 0.5649, 0.8329], ["O", 0.9896, 0.3061, 0.9519], ["O", 0.7816, 0.539, 0.8532], ["Ti", 0.5875, 0.0308, 0.7689], ["O", 0.747, 0.2147, 0.5909], ["O", 0.5699, 0.7052, 0.6238], ["O", 0.1058, 0.1318, 0.4847], ["O", 0.6273, 0.1834, 0.8917], ["O", 0.5809, 0.8714, 0.5832], ["Ta", 0.7583, 0.2631, 0.759], ["O", 0.3241, 0.1566, 0.8293], ["O", 0.9575, 0.5894, 0.578], ["O", 0.9573, 0.4697, 0.6949], ["Ta", 0.321, 0.8813, 0.5122], ["O", 0.381, 0.8391, 0.5602], ["O", 0.0768, 0.0731, 0.5757], ["Ti", 0.5248, 0.8605, 0.8389], ["Ti", 0.0177, 0.157, 0.7634], ["O", 0.1369, 0.6821, 0.9763], ["O", 0.139, 0.0522, 0.659], ["O", 0.5608, 0.7199, 0.7436], ["Ta", 0.6052, 0.4494, 0.7283], ["O", 0.3758, 0.2643, 0.6153], ["Ta", 0.3172, 0.0327, 0.8612], ["Ti", 0.5252, 0.1152, 0.5234], ["O", 0.2089, 0.5278, 0.8738], ["O", 0.3272, 0.6051, 0.7574], ["O", 0.6305, 0.1148, 0.487], ["O", 0.573, 0.524, 0.7747], ["O", 0.99, 0.4514, 0.865], ["Ta", 0.9462, 0.7226, 0.6022], ["O", 0.4317, 0.6336, 0.6873], ["O", 0.6923, 0.4268, 0.5464], ["O", 0.7033, 0.123, 0.7707], ["Ti", 0.2683, 0.3615, 0.6056], ["O", 0.6642, 0.5998, 0.4769], ["Ta", 0.1886, 0.617, 0.9315], ["Ti", 0.9749, 0.4809, 0.539], ["O", 0.2678, 0.9746, 0.8083], ["Ti", 0.7908, 0.3143, 0.5517], ["Ti", 0.5539, 0.0811, 0.9244], ["O", 0.902, 0.7796, 0.6563], ["Ta", 0.0956, 0.9929, 0.9362], ["O", 0.0901, 0.7184, 0.6247], ["O", 0.4402, 0.7709, 0.8068], ["O", 0.13, 0.4409, 0.6295], ["O", 0.6035, 0.0917, 0.9781], ["O", 0.4454, 0.9983, 0.5027], ["O", 0.8001, 0.6561, 0.7441], ["Ti", 0.1999, 0.3589, 0.776], ["O", 0.3045, 0.3729, 0.8135], ["O", 0.487, 0.2503, 0.9504], ["Ti", 0.4437, 0.9925, 0.6868], ["O", 0.056, 0.5247, 0.9336], ["O", 0.5701, 0.4764, 0.953], ["O", 0.3974, 0.3941, 0.8936], ["O", 0.8447, 0.3213, 0.8862], ["O", 0.8007, 0.2513, 0.5051], ["Ti", 0.1833, 0.8037, 0.8478], ["Ta", 0.703, 0.7789, 0.7599], ["O", 0.9298, 0.3549, 0.5637], ["Ti", 0.4266, 0.1246, 0.6101], ["O", 0.0744, 0.8943, 0.8391], ["O", 0.1899, 0.0527, 0.89], ["O", 0.4773, 0.9929, 0.8403], ["O", 0.3245, 0.0084, 0.721], ["O", 0.8943, 0.216, 0.7388], ["Ta", 0.336, 0.518, 0.6974], ["Ta", 0.4559, 0.6333, 0.7846], ["O", 0.8796, 0.4916, 0.4996], ["O", 0.4506, 0.431, 0.7181], ["O", 0.5239, 0.7931, 0.9579], ["O", 0.761, 0.8886, 0.9653], ["Ta", 0.3882, 0.8493, 0.9305], ["O", 0.5833, 0.6427, 0.5504], ["O", 0.3085, 0.4198, 0.5602], ["Ti", 0.0768, 0.1489, 0.6243], ["O", 0.4652, 0.2478, 0.5178], ["Ti", 0.6137, 0.5273, 0.5188], ["Ti", 0.367, 0.357, 0.5141], ["O", 0.1521, 0.8226, 0.7407], ["O", 0.4129, 0.0188, 0.9133], ["O", 0.6228, 0.2942, 0.7319]]}, "definitions": "The barrier for holes is the channel's valence edge less the insulator's, and that for electrons is the insulator's conduction edge less the channel's. By our own rule, the glass's valence edge passes over one filled level for every 20 anions, which in oxides usually puts it 0.2 to 0.7 eV under the highest, and with nitrogen can put it further. Its conduction edge passes over up to as many empty levels that are spread over fewer than ten atoms.", "run_times": ["r²SCAN and HSE06 on the channel's crystal in our DFT code (8 atoms): 64 s on 16 vCPUs (AMD EPYC).", "melt, quench and vibrations of the glass with PET-MAD, 6 runs (104 atoms): 1,567 to 2,513 s each on 4 vCPUs (AMD EPYC).", "r²SCAN relaxation of the glass in our DFT code, 6 runs (104 atoms): 155 to 322 s each on 16 vCPUs (AMD EPYC, Intel Xeon).", "levels of the glass in our DFT code, once with HSE06 and twice with dielectric-dependent PBE0, 6 runs (104 atoms): 269 to 443 s each on 16 vCPUs (AMD EPYC, Intel Xeon).", "melt and quench of the insulator on the channel with PET-MAD, 10 runs (256 atoms): 718 to 1,366 s each on 16 vCPUs (AMD EPYC, Intel Xeon).", "r²SCAN relaxation of the stack in our DFT code, 10 runs (256 atoms): 258 to 1,908 s each on 16 vCPUs (AMD EPYC, Intel Xeon)."]}